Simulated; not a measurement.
{"formula": "Mg2Mo3O8", "space_group": "P6_3mc", "property": "doping limits", "method": {"name": "r²SCAN supercells of the charged native defects, at one k-point, corrected for their size, and set against HSE06's band edges", "program": "VASP 6.6.1, with our DFT code for the band edges and the permittivity, and pydefect 0.10.1 for the correction", "known_error": "Where two crystals' limits differed by 0.75 eV or more, the one with the lower value had reached the higher measured carrier density in 26 of 26 p-type pairs, mostly against three oxides, and 36 of 47 n-type ones, and in wide gaps the limits can be too hopeful by 0.7 eV or more."}, "notes": ["The limits are from vacancies of Mg, Mo and O; interstitial Mg, Mo and O; the antisites O on Mg, O on Mo, Mg on O, Mo on O, Mo on Mg and Mg on Mo. Of the sites of O, only three were calculated. Net charges are in brackets, with any spin. With its electrons paired, each is taken at its usual charges, or, if it has none, at growing charges of both signs, up to one that is too great for it, and beyond 4 only as far as its ions' full charges lead. Unpaired electrons are tried where one of those states has a level for them. A listed state needn't be the defect's stable one anywhere in the gap, and at a high charge may include carriers that the host traps beside it. The supercell has 78 atoms, and its images lie 10.0 Å apart. There, at one mean-value k-point, away from Γ, VASP relaxed 113 defect structures with PBEsol, and then, with r²SCAN, each defect's best at each charge that it held. A relaxation stops, often at its first step in the second functional, once it is predicted to gain under 4 meV more in the first or 8 meV in the second, and that gain is counted. One that runs out of steps may have up to 50 meV left. The size correction (after Kumagai and Oba) uses a static permittivity of 7 to 21 by axis.", "A limit is the Fermi level at which the first of these native defects costs nothing, and says nothing of whether a dopant dissolves or is shallow.", "The remaining notes are on the crystal's structure and ground state.", "A real form can lie above another if it is made at high pressure or temperature. DFT can also misrank two forms, as r²SCAN puts rutile above anatase, and hcp Co above bcc."], "caution": "Some of these results are doubtful; see the notes after them.", "values": {"host_band_gap_eV": 1.9, "p_type_limit_above_valence_band_eV": 1.03, "n_type_limit_below_conduction_band_eV": -0.47, "growth_for_these_limits": "the best for each doping", "are_only_lower_bounds": true}, "structure": {"cell": {"a": 5.752, "c": 10.338}, "sites": [["Mg", "2b", "1/3", "2/3", 0], ["Mg", "2b", "1/3", "2/3", 0.3947], ["Mo", "6c", 0.1826, 0.8174, 0.6799], ["O", "2a", 0, 0, 0.0836], ["O", "2b", "1/3", "2/3", 0.8172], ["O", "6c", 0.1688, 0.8312, 0.2729], ["O", "6c", 0.4836, 0.5164, 0.5492]], "relaxed_in": "r²SCAN", "starting_structure": "a calculated one from the Materials Project"}, "ground_state": {"method": "r²SCAN", "program": "our DFT code", "energy_above_hull_meV_per_atom": 59, "magnetic_order": "none"}, "notes_on_the_results": {"notes": ["Aligned by the mean electrostatic potential, HSE06's valence-band top lies 0.53 eV below r²SCAN's, and its conduction-band bottom 0.33 eV above r²SCAN's, whose gap is 1.05 eV with the supercell's settings. The chemical potentials are bounded by the crystal's competing phases, calculated in our DFT code with r²SCAN at 0 K, and by O₂ at 1000 K and 1 bar, with free energies from CODATA and the NIST-JANAF tables. Any lower form of its own formula is ignored. These energies put the crystal 2 meV per atom above its competing phases of other formulas, which is within the functional's error, so it is taken as level with them, which narrows the chemical potentials' range or fixes them.", "p-type limit: 1.03 eV, counted from the valence-band top into the gap. With the Fermi level there, interstitial Mg (2+) costs nothing. This is with chemical potentials, counted from the elements at 0 K, of −3.27 eV for Mg, −0.98 eV for Mo and −2.67 eV for O, in equilibrium with solid MgO from the Materials Project, solid MoO₂ from the Materials Project and solid MgMoO₄ from the Materials Project.", "In that growth, with the Fermi level at the valence-band top, the formation energies, in the order in which the donors would pin it, are −2.06 eV for interstitial Mg (2+), −1.53 eV for Mg on O (4+), −1.15 eV for interstitial Mo (3+, spin 3/2), −1.68 eV for Mg on O (5+, spin 1/2), −0.70 eV for Mo on Mg (3+, spin 1/2), −0.70 eV for interstitial Mo (4+, spin 1), −1.08 eV for Mo on O (7+, spin 1/2), −0.26 eV for Mo on Mg (2+), −0.25 eV for interstitial Mo (2+), −0.69 eV for Mo on O (6+), −0.57 eV for interstitial Mo (5+, spin 1/2), −0.02 eV for Mg on O (2+), 0.31 eV for Mo on O (5+, spin 1/2), 1.79 eV for Mo on O (4+), 3.80 eV for O on Mg (5+, spin 1/2), 1.72 eV for the O vacancy (2+), 0.99 eV for the O vacancy (+, spin 1/2), 4.33 eV for O on Mg (4+), 2.69 eV for Mo on O (2+), 5.24 eV for O on Mg (3+, spin 1/2), 5.85 eV for O on Mg (2+) and 3.68 eV for Mo on O (+, spin 1/2). Where a defect costs more at a greater charge, by these energies it never takes that charge with the Fermi level in the gap. For a lower form of O on Mg (4+) there is only a rough estimate from PBEsol, by which it would pin the Fermi level later. Interstitial Mg (2+) has 4 O at 1.87 to 1.99 Å.", "n-type limit: −0.47 eV, counted from the conduction-band bottom into the gap, and so inside the band. Only with the Fermi level there would the Mg vacancy (2−) cost nothing. This is with chemical potentials, counted from the elements at 0 K, of −3.03 eV for Mg, −0.49 eV for Mo and −2.92 eV for O, in equilibrium with solid MgO from the Materials Project, solid MoO₂ from the Materials Project and solid Mg₃Mo₃O₈ from our own calculations. The limit depends on how stable solid Mg₃Mo₃O₈ really is, for which only a predicted structure was used.", "In that growth, with the Fermi level at the conduction-band bottom, the formation energies, in the order in which the acceptors would pin it, are 0.94 eV for the Mg vacancy (2−), 1.65 eV for Mg on Mo (2−), 1.10 eV for Mg on Mo (−, spin 1/2), 2.91 eV for interstitial O (2−), 2.33 eV for the Mg vacancy (−, spin 1/2), 5.80 eV for O on Mg (2−), 3.23 eV for interstitial O (−, spin 1/2), 6.19 eV for O on Mo (−, spin 1/2) and 6.54 eV for O on Mg (−, spin 1/2). Where a defect costs more at a greater charge, by these energies it never takes that charge with the Fermi level in the gap. Around the Mg vacancy (2−), its 4 nearest O (at first 1.89 Å away) move by under 0.05 Å on average.", "O on Mo (2+), O on Mo (+), Mg on O (3+), Mo on O (3+) and Mo on Mg (+) are left out, since each doesn't hold that charge here, and takes electrons from the valence band or from distant atoms. The Mo vacancy (4−), the Mo vacancy (2−), the Mo vacancy (3−), the Mo vacancy (−), O on Mg (4−), O on Mg (3−), O on Mo (2−), Mg on O (2−), Mg on O (−), Mo on O (2−) and Mo on O (−) are left out, since each doesn't hold that charge here, and gives electrons to the conduction band or to distant atoms. Whether a defect holds a charge was tested only in PBEsol or r²SCAN, so a state that is left out might be held with the Fermi level between r²SCAN's band edge and HSE06's. The n-type limit lies beyond r²SCAN's own band edge, so such a state could pin the Fermi level sooner. A hole or an electron in a wide orbital that is made of a band's own states is taken to move with that band's edge from r²SCAN to HSE06. The formation energies above include that change, which is 1.05 eV for the O vacancy (2+), 0.53 eV for interstitial Mo (5+, spin 1/2), 1.05 eV for Mo on O (4+), 0.53 eV for Mo on O (5+, spin 1/2), 0.53 eV for the Mg vacancy (−, spin 1/2) and 0.65 eV for Mg on Mo (2−).", "A self-trapped electron in the perfect crystal, which isn't counted here, costs nothing with the Fermi level 0.31 eV below the conduction-band bottom, so by this method it pins the Fermi level there first.", "The remaining notes are on the crystal's structure and ground state.", "The crystal lies 59 meV per atom above another structure of this formula, one from our own calculations in space group P6_3mc too but with its atoms arranged differently.", "At its size, the gap in r²SCAN is typically 20 to 40% too narrow, by our tests, and can be under half the real one."]}, "run_times": {"this_property": ["Our DFT code, r²SCAN single point (26 atoms, 48 k-points): 7 s on 4 vCPUs (AMD EPYC).", "Our DFT code, HSE06 single point with band energies (26 atoms, 75 k-points, bands at 2 k-points): 2.0 min on 16 vCPUs (AMD EPYC).", "Our DFT code, r²SCAN single point with band energies (26 atoms, 75 k-points, bands at 4 k-points): 11 s on 4 vCPUs (AMD EPYC).", "Our DFT code, r²SCAN DFPT Γ-point phonons, permittivity and Born charges with their ground state (26 atoms, 108 k-points, further k-points of its own for the field's response): 1.9 min on 16 vCPUs (AMD EPYC).", "pydefect, finite-size charge corrections, 149 runs: 2 to 5 s each on 4 vCPUs (AMD EPYC), summing to 6.2 min.", "Its runs, timed or not, include those on the perfect crystal, and any on an element, but not those behind its hull of competing phases."]}}